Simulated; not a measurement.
{"molecule": "SiF2BrI", "what": "The cross section and rate for the ionisation of bromodifluoroiodosilane by electrons, with its polarisability, in the gas", "formula": "BrF2ISi", "about": "Each species is calculated as one molecule in vacuum, in its lowest form found. Molecules are chosen to fill series, and some have never been made.", "series": ["The ions of SiBrIX2, in the gas", "The ions of SiF2IX, in the gas", "The ions of SiF2BrX, in the gas", "The ions of SiFₙBrI, in the gas"], "method": {"structure": "The lowest form found of the neutral, a singlet, from starts that the learned potential OrbMol-v2 proposed. It was relaxed in ωB97X-D3(BJ), in PySCF.", "cross_section": "The binary-encounter-Bethe (BEB) model of Kim and Rudd (Phys. Rev. A 50, 3954), a formula with no fitted constant, on the binding and kinetic energies of Hartree–Fock orbitals from PySCF 2.15.1. Those are in def2-TZVP. The level with the largest share (92%) of the orbital that ωB97X-D3(BJ)'s ion lacks is moved to ωB97M-V's vertical ionisation energy, as is any that lies above that, and the others keep Hartree–Fock's energies, which are often too deep. The rates depend strongly on those levels, so they're rougher than the peak. It's the total over all the ions that a collision gives, but leaves out excitation followed by autoionisation. Orbitals of like energies are listed together. Atoms beyond Ne have that basis uncontracted, and SBKJC core potentials, after Huo and Kim (Chem. Phys. Lett. 319, 576). Ionisation from those cores is left out.", "on_G₀W₀'s_levels": "The same sum, on ωB97X-D3(BJ)'s orbitals in that basis, with their binding energies from PySCF's G₀W₀ (density-fitted, by analytic continuation), and with no level moved. Each estimates a band of the photoelectron spectrum, without spin–orbit coupling, though beyond about 20 eV a real band often breaks up into satellites. Levels that DFT puts deeper than 40 eV only keep DFT's energies, and are marked so. A level's make-up is Löwdin's, in the free atoms' orbitals.", "dipole_and_polarisability": "ωB97M-V without its VV10 term, in PySCF, with all electrons in x2c-TZVPPall and diffuse functions. The polarisability is the electronic part alone, from the dipole in small static fields."}, "checks_against_measurements": ["On 13 measured peak cross sections of main-group molecules (etchants, CO2 and halides of Si, Ga, Ge and Sn), BEB on Hartree–Fock's levels is off by a mean of 1.54 Å² (20.6%), and it misses the limits that were set beforehand (20% in values, 50% in their differences, and 85% of those with the right sign). Its mean signed error is -9.8%, and its largest is 3.71 Å². Its differences between related molecules are 38% off, and 10 of the 11 that are clearly not zero have the right sign. On those 13, BEB on G₀W₀'s levels is off by 22.7%, and misses the limits too. On 7 more (alcohols, oxides of nitrogen and C2H2), which are too few to judge, the two are off by 12.5% and 20.6%, or 16.1% and 19.5% with a rough value for SiMe4.", "The rates, and the cross sections away from the peak, aren't checked.", "On 240 measured photoelectron bands up to 20 eV, of 50 small closed-shell molecules with no metal (matched in order), G₀W₀ is off by a mean of 0.24 eV (1.6%) and at most 1.0 eV, which passes the limit of 3% that was set beforehand. On 58 measured first bands of closed shells, many with heavy atoms, G₀W₀ is off by a mean of 0.15 eV (1.3%) and at most 0.5 eV, which passes the limit of 3% that was set beforehand. Radicals' aren't checked.", "On 16 measured polarisabilities (of hydrides, halides, three metallocenes and OsO4), ωB97M-V is off by a mean of 0.31 Å³ (3.6%), which passes the limit of 6% that was set beforehand, as do its trends. It had no case like this one, so this counts as unchecked."], "vertical_ionisation_energy_eV": {"ωB97M-V": 10.37, "PBE0-D3(BJ)": 10.23, "r²SCAN-D4": 10.12, "B2GP-PLYP-D3(BJ)": 10.37, "CCSD(T)": 10.44}, "Hartree–Fock_orbitals_[binding_eV,kinetic_eV,electrons]": [[10.9, 14.7, 2, "moved to the ionisation energy"], [11.1, 14.4, 2], [12.5, 18.6, 4], [13.4, 21.8, 2], [15.7, 27.5, 2], [18.4, 86.2, 2], [18.8, 82.9, 2], [19.6, 74.2, 4], [20.4, 79.3, 2], [22.1, 66.4, 2], [25.6, 12.0, 2], [29.3, 13.3, 2], [44.4, 102.3, 4], [716.4, 1013.4, 4]], "BEB_cross_section_Å²": {"12 eV": 0.429, "15 eV": 2.02, "20 eV": 4.66, "30 eV": 8.46, "50 eV": 11.5, "70 eV": 12.0, "100 eV": 11.7, "200 eV": 9.24, "500 eV": 5.46, "1000 eV": 3.32}, "its_peak": {"eV": 72, "Å²": 12.0}, "BEB_rate_coefficient_for_Maxwellian_electrons_m³_per_s": {"kT = 2 eV": {"value": 2.9e-16, "with_the_methods'_highest_and_lowest_ionisation_energies": [2.8e-16, 3.1e-16]}, "kT = 3 eV": {"value": 2.5e-15, "with_the_methods'_highest_and_lowest_ionisation_energies": [2.5e-15, 2.6e-15]}, "kT = 5 eV": {"value": 1.7e-14, "with_the_methods'_highest_and_lowest_ionisation_energies": [1.7e-14, 1.7e-14]}, "kT = 10 eV": {"value": 8.6e-14, "with_the_methods'_highest_and_lowest_ionisation_energies": [8.5e-14, 8.7e-14]}}, "on_G₀W₀'s_levels": {"G₀W₀_levels_[binding_eV,kinetic_eV,electrons,make-up]": [[10.7, 15.6, 4, "86% I 5p"], [11.9, 18.3, 2, "68% Br 4p, 25% I 5p"], [11.9, 21.3, 2, "87% Br 4p"], [12.8, 27.7, 2, "37% I 5p, 35% Br 4p"], [14.8, 40.0, 2, "36% Br 4p, 32% F 2p"], [16.1, 86.4, 2, "96% F 2p"], [16.4, 82.8, 2, "97% F 2p"], [17.3, 67.5, 4, "78% F 2p"], [18.2, 80.2, 2, "90% F 2p"], [19.8, 62.6, 2, "67% F 2p"], [22.2, 11.4, 2, "78% I 5s"], [25.2, 13.6, 2, "81% Br 4s"], [38.1, 102.5, 4, "86% F 2s"], [674.6, 1012.8, 4, "100% F 1s", "DFT's"]], "BEB_cross_section_Å²": {"12 eV": 0.426, "15 eV": 2.2, "20 eV": 5.16, "30 eV": 9.38, "50 eV": 12.6, "70 eV": 13.2, "100 eV": 12.8, "200 eV": 10.1, "500 eV": 5.97, "1000 eV": 3.63}, "its_peak": {"eV": 72, "Å²": 13.2}, "BEB_rate_coefficient_for_Maxwellian_electrons_m³_per_s": {"kT = 2 eV": 3.1e-16, "kT = 3 eV": 2.7e-15, "kT = 5 eV": 1.8e-14, "kT = 10 eV": 9.5e-14}, "agreement": "Its first level, at 10.64 eV, is within 1% of ωB97M-V's vertical ionisation energy without its spin–orbit shift. Its peak is 10% above that on Hartree–Fock's levels, and its rate at kT = 3 eV is 9% above theirs."}, "in_ωB97M-V": {"dipole_moment_D": 1.09, "mean_polarisability_Å³": 11.5}, "atoms_in_ωB97X-D3(BJ)_Å": "Si 0.000 0.000 0.000; F -0.252 -1.115 -1.091; F -1.405 0.627 0.360; Br 0.834 -0.931 1.776; I 1.417 1.686 -0.892", "run_times": ["ωB97X-D3(BJ) relaxations of a neutral species, with its vibrations, and its single points in four functionals and with spin–orbit coupling, and its ions at that structure, its Hartree–Fock orbitals and its dipole in small fields, in PySCF (5 atoms): 322 s on 8 vCPUs (AMD EPYC).", "ωB97X-D3(BJ) single points of a neutral and its cation, with the neutral's Hartree–Fock orbitals and G0W0 levels, in PySCF (5 atoms): 94 s on 4 vCPUs (AMD EPYC)."]}